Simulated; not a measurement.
{"formula": "Rh2SnGe", "space_group": "P2_1/c", "property": "Bader charges", "method": {"name": "r²SCAN, with Bader's analysis of the density", "program": "our DFT code", "known_error": "In our tests on over 100 crystals, our DFT code's and VASP's mean charges of an element differed by 0.01 e in the median, and by about 0.3 e at most, in perchlorates, where our DFT code's match a calculation with all the electrons."}, "notes": ["Sites are numbered by element in the order of the structure's list, and are given only where an element's atoms differ by 0.05 e or more.", "A Bader charge is not an oxidation state: in a salt it's usually smaller, and in an alloy it also counts how the atoms share the space.", "Our own script averages the atoms' charges, and gives any maximum of the density on a bond between two like atoms of a non-metal or metalloid to those atoms.", "Electrons between the atoms, as in an electride, count as an atom's unless the density has a maximum there.", "The values leave out spin–orbit coupling."], "values": {"mean_charges_e": {"Rh": -0.56, "Sn": 0.69, "Ge": 0.42}, "charges_of_unlike_sites_e": {"Rh1": -0.52, "Rh2": -0.59}, "mean_basin_volumes_Å3": {"Rh": 17.7, "Sn": 18.1, "Ge": 13.8}}, "structure": {"cell": {"a": 7.241, "b": 6.483, "c": 5.731, "beta": 89.92}, "sites": [["Rh", "4e", 0.0965, 0.2105, 0.4935], ["Rh", "4e", 0.3337, 0.7172, 0.0088], ["Sn", "4e", 0.3808, 0.0982, 0.2119], ["Ge", "4e", 0.1191, 0.556, 0.2997]], "relaxed_in": "r²SCAN", "starting_structure": "a calculated one from the Alexandria database"}, "ground_state": {"method": "r²SCAN", "program": "our DFT code", "energy_above_hull_meV_per_atom": 0, "magnetic_order": "none"}, "run_times": {"this_property": ["Our DFT code, r²SCAN single point with Bader charges (16 atoms, 336 k-points): 26 s on 16 vCPUs (AMD EPYC)."]}}